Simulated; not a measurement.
{"formula": "In7AlP8", "space_group": "F-43m", "property": "point defect", "of": {"defect": "In on Al's site"}, "method": {"name": "DD-RSH-CAM supercell at one k-point, with the atoms held where r²SCAN+rVV10 left them after a search in PBEsol, and corrected for its size", "program": "VASP 6.6.1, with our DFT code for the band gap and the permittivities, and pydefect 0.10.1 for the correction", "known_error": "This sort of defect wasn't checked systematically, but donors' levels deeper than 0.1 eV were 0.4 eV from measured ones on average, and anion vacancies' 0.2 eV."}, "notes": ["Charges from +2 to −2 were calculated, in a supercell of 64 atoms whose images lie 11.7 Å apart. There, at one mean-value k-point, away from Γ, VASP relaxed 13 defect structures with PBEsol, and then, with r²SCAN+rVV10, the best at each charge that the defect held. A relaxation stops, often at its first step in the second functional, once it is predicted to gain under 4 meV more in the first or 8 meV in the second, and that gain is counted. One that runs out of steps may have up to 50 meV left. The size correction (after Kumagai and Oba) uses a static permittivity of 12.0.", "An electron that might trap itself beside it wasn't sought. Only the nearest neighbours are listed, so longer bonds may be left out.", "The remaining notes are on the crystal's structure and ground state.", "The gap in r²SCAN+rVV10 is typically 20 to 30% too narrow, by our tests."], "values": {"host_band_gap_eV": 1.75, "stable_charges": [0], "transition_levels": []}, "structure": {"cell": {"a": 11.663}, "sites": [["In", "4a", 0, 0, 0], ["In", "24g", 0.0006, 0.25, 0.25], ["Al", "4b", 0.5, 0.5, 0.5], ["P", "16e", 0.3806, 0.3806, 0.3806], ["P", "16e", 0.875, 0.875, 0.875]], "relaxed_in": "r²SCAN+rVV10", "starting_structure": "an ordered model of a disordered alloy, made by putting other elements into a structure from the Materials Project or the Crystallography Open Database and relaxing it with the learned potential PET-OMat"}, "ground_state": {"method": "r²SCAN+rVV10", "program": "our DFT code", "energy_above_hull_meV_per_atom": 9, "magnetic_order": "none"}, "notes_on_the_results": {"notes": ["VASP then ran DD-RSH-CAM on one of the defect's structures and on the perfect cell, with the atoms held. Those are the states that were stable in r²SCAN or might become so, and the hybrid hasn't tested any other charge. The valence-band top is the perfect cell's highest level, moved by r²SCAN's step from its k-point to the true top, and the gap of 1.7 eV is DD-RSH-CAM's by our DFT code. DD-RSH-CAM's share of exact exchange falls from 100% at short range to 11% at long range, which is the inverse of the crystal's electronic permittivity, and is half way between at 0.4 Å.", "The defect is neutral at every Fermi level, with no level found in the gap. No positive state was found to be stable in the gap. No negative state was found to be stable in the gap.", "Counting from the valence-band top, the study from r²SCAN+rVV10's energies, in HSE06's gap of 1.7 eV, has no level in the gap.", "At a charge of 0, it has 4 P at 2.56 Å, where Al had 4 P at 2.41 Å."]}, "run_times": {"this_property": ["Our DFT code, r²SCAN DFPT permittivity and Born charges with their ground state (16 atoms, 4×4×4 k-mesh, 4×4×4 k-mesh for the density and further k-points of its own for the field's response): 43 s on 16 vCPUs (AMD EPYC).", "Our DFT code, RPA@r²SCAN dielectric matrix at one q-point with its ground state (16 atoms, 1 k-point, 1,654 empty bands, 150 eV screening cutoff): 37 s on 16 vCPUs (AMD EPYC).", "Our DFT code, DD-RSH-CAM single point (16 atoms, 4×4×4 k-mesh): 54 s on 16 vCPUs (AMD EPYC).", "Our DFT code, r²SCAN single point, 2 runs (16 atoms): 6 s (3×3×3 k-mesh) and 10 s (5×5×5 k-mesh) on 4 vCPUs (AMD EPYC).", "Our DFT code, r²SCAN single point with band energies, 3 runs (16 atoms): from 11 s (3×3×3 k-mesh, bands at 2 k-points) to 17 s (4×4×4 k-mesh, bands at 4 k-points) on 4 vCPUs (AMD EPYC), summing to 42 s.", "Our DFT code, HSE06 single point (16 atoms, 4×4×4 k-mesh): 47 s on 16 vCPUs (AMD EPYC).", "Our DFT code, r²SCAN DFPT Γ-point phonons, permittivity and Born charges with their ground state (16 atoms, 4×4×4 k-mesh, 4×4×4 k-mesh for the density and further k-points of its own for the field's response): 74 s on 16 vCPUs (AMD EPYC).", "pydefect, finite-size charge corrections, 13 runs: 2 to 3 s each on 4 vCPUs, summing to 29 s.", "Its runs, timed or not, include those on the perfect crystal, and the semilocal search for the defect's structures."]}}